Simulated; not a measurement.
{"formula": "Cs2AgU3Se8", "space_group": "Cm", "property": "Bader charges", "method": {"name": "r²SCAN+rVV10, with Bader's analysis of the density", "program": "our DFT code", "known_error": "In our tests on over 100 crystals, our DFT code's and VASP's mean charges of an element differed by 0.01 e in the median, and by about 0.3 e at most, in perchlorates, where our DFT code's match a calculation with all the electrons."}, "notes": ["Sites are numbered by element in the order of the structure's list, and are given only where an element's atoms differ by 0.05 e or more.", "A Bader charge is not an oxidation state: in a salt it's usually smaller, and in an alloy it also counts how the atoms share the space.", "Our own script averages the atoms' charges, and gives any maximum of the density on a bond between two like atoms of a non-metal or metalloid to those atoms.", "Electrons between the atoms, as in an electride, count as an atom's unless the density has a maximum there.", "The values leave out spin–orbit coupling.", "The remaining notes are on the crystal's structure and ground state.", "A partly filled 5f shell has several states in r²SCAN, and a calculation can end in one that is up to 0.1 eV per atom above the lowest, with another gap and another ranking of the magnetic orders. An order of the 5f electrons can distort a crystal far more here than it really does: in our tests it strained a cubic one by 3.5%.", "The ground state's moments on uranium are the spins alone, without the orbital moments that spin–orbit coupling brings. The real moments on uranium, and their order, may be quite different, or they may vanish.", "r²SCAN puts the filled 5f levels of uranium too high and the empty ones too low, which can close a gap, and then makes its magnetic order unreliable.", "r²SCAN+rVV10 can give a metal moments that are too large, or that the real one lacks, and can choose the wrong order."], "caution": "The crystal's structure or ground state is in some doubt; see the notes after the results.", "values": {"mean_charges_e": {"Cs": 0.82, "Ag": 0.39, "U": 1.99, "Se": -1.0}, "charges_of_unlike_sites_e": {"Se1": -1.08, "Se2": -0.99, "Se3": -0.89, "Se4": -1.03, "Se5": -1.0, "Se6": -1.0}, "mean_basin_volumes_Å3": {"Cs": 39.7, "Ag": 21.2, "U": 20.4, "Se": 36.9}}, "structure": {"cell": {"a": 14.502, "b": 8.124, "c": 8.8, "beta": 105.48}, "sites": [["Cs", "2a", 0, 0, 0], ["Cs", "2a", 0.3361, 0, 0.0105], ["Ag", "2a", 0.4612, 0, 0.5313], ["U", "2a", 0.9185, 0, 0.4932], ["U", "4b", 0.1713, 0.2526, 0.5015], ["Se", "2a", 0.1176, 0, 0.6844], ["Se", "2a", 0.212, 0, 0.3198], ["Se", "2a", 0.6434, 0, 0.7036], ["Se", "2a", 0.721, 0, 0.3115], ["Se", "4b", 0.3638, 0.2485, 0.6717], ["Se", "4b", 0.4811, 0.2516, 0.321]], "relaxed_in": "r²SCAN+rVV10", "starting_structure": "a calculated one from the Alexandria database"}, "ground_state": {"method": "r²SCAN+rVV10", "program": "our DFT code", "energy_above_hull_meV_per_atom": 76, "magnetic_order": "ferrimagnetic", "kind_of_order_is_decided_in_this_method": false}, "notes_on_the_results": {"notes": ["The basins leave out 8% of the cell, where the density is under 0.001 electrons per bohr³.", "The remaining notes are on the crystal's structure and ground state.", "The crystal's relaxation moved far from the starting structure.", "The crystal's relaxation began in space group R3m with 14 atoms in the primitive cell, and didn't keep that symmetry.", "The magnetic order is undecided, since a start with parallel spins from this structure ends lower.", "Against the structure on which the magnetic orders were first compared, the lowest one's relaxation strains the crystal by up to 15.7% and shifts atoms by up to 0.92 Å.", "Relaxed from the crystal's structure, a start with parallel spins ends as low or lower, so the magnetic order is in doubt.", "The ground state's bands, in r²SCAN+rVV10, touch or overlap only slightly, and that functional can close a real gap.", "Spin–orbit coupling takes the ground state's density of states at the Fermi level from 0.13 to 0.06 per eV per atom."]}, "run_times": {"this_property": ["Our DFT code, r²SCAN+rVV10 single point with Bader charges (14 atoms, 180 k-points, spin-polarised): 20 min on 16 vCPUs (Intel Xeon)."]}}